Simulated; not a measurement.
{"formula": "RbLiPuTe3", "space_group": "Cmcm", "property": "Bader charges", "method": {"name": "r²SCAN+rVV10, with Bader's analysis of the density", "program": "our DFT code", "known_error": "In our tests on over 100 crystals, our DFT code's and VASP's mean charges of an element differed by 0.01 e in the median, and by about 0.3 e at most, in perchlorates, where our DFT code's match a calculation with all the electrons."}, "notes": ["Sites are numbered by element in the order of the structure's list, and are given only where an element's atoms differ by 0.05 e or more.", "A Bader charge is not an oxidation state: in a salt it's usually smaller, and in an alloy it also counts how the atoms share the space.", "Our own script averages the atoms' charges, and gives any maximum of the density on a bond between two like atoms of a non-metal or metalloid to those atoms.", "The values leave out spin–orbit coupling.", "The remaining notes are on the crystal's structure and ground state.", "A partly filled 5f shell has several states in r²SCAN, and a calculation can end in one that is up to 0.1 eV per atom above the lowest, with another gap and another ranking of the magnetic orders.", "The ground state's band edges weren't searched for again with spin–orbit coupling, so its gap with that may be too wide. The ground state's two gaps alone don't show whether spin–orbit coupling has inverted the bands.", "r²SCAN+rVV10 can choose the wrong magnetic order, or give one to a crystal that really has none."], "caution": "The crystal's structure or ground state is in some doubt; see the notes after the results.", "structure": {"cell": {"a": 4.554, "b": 15.359, "c": 11.657}, "sites": [["Rb", "4c", 0, 0.2539, 0.25], ["Li", "4c", 0, 0.5385, 0.25], ["Pu", "4a", 0, 0, 0], ["Te", "4c", 0, 0.9392, 0.25], ["Te", "8f", 0, 0.3713, 0.5478]], "relaxed_in": "r²SCAN+rVV10", "starting_structure": "a calculated one from the Open Quantum Materials Database"}, "values": {"mean_charges_e": {"Rb": 0.8, "Li": 0.86, "Pu": 1.63, "Te": -1.1}, "charges_of_unlike_sites_e": {"Te1": -1.17, "Te2": -1.06}, "mean_basin_volumes_Å3": {"Rb": 29.3, "Li": 3.8, "Pu": 22.2, "Te": 49.5}}, "ground_state": {"method": "r²SCAN+rVV10", "program": "our DFT code", "energy_above_hull_meV_per_atom": 49, "magnetic_order": "antiferromagnetic"}, "repeats": [{"of": "Bader's analysis", "report": ["The program critic2 divided VASP's r²SCAN+rVV10 density of our DFT code's structure among the atoms by Bader's method.", "Bader charges, in e, as each element's mean: Rb +0.80, Li +0.86, Pu +1.62 and Te −1.09.", "Where an element's atoms differ, their charges by site are: Te1 −1.17 and Te2 −1.06."]}], "notes_on_the_results": {"notes": ["The remaining notes are on the crystal's structure and ground state.", "The ground state's moments on plutonium are the spins alone, without the orbital moments that spin–orbit coupling brings. The real moments on plutonium, and their order, may be quite different, or they may vanish.", "In r²SCAN+rVV10, a gap as narrow as this crystal's is often half the real one, or less."]}, "run_times": {"this_property": ["Our DFT code, r²SCAN+rVV10 single point with Bader charges (24 atoms, 60 k-points, spin-polarised): 2.2 min on 16 vCPUs (Intel Xeon)."]}}